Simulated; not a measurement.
{"formula": "Ba2CrTaS6", "space_group": "R-3m", "property": "dielectric response", "method": {"name": "r²SCAN finite displacements for the vibrations and the Born charges, by forces and Berry phases, and PBEsol+U (U = 2.8 eV on Cr) perturbation theory for the electronic permittivity, at 0 K, in its magnetic order and averaged over that order's domains", "program": "dft", "known_error": "In our tests on magnetic insulators, nearly all with a U, PBEsol's electronic permittivity on its own structures was typically 17% above the measured one (17 crystals, whose mean errors ran from 5 to 40%), and in CrN, where it stood in as it does here, both permittivities were about 35% above those of one measured film."}, "notes": ["The indices and the reflectance, at normal incidence, hold well below the gap and above the vibrations, and the polarisability is by Clausius and Mossotti's relation. A single permittivity is a mean over directions, and the single index and the reflectance follow from the mean electronic permittivity. The principal indices are listed lowest first, and the birefringence is their spread.", "Tensors have x along a and y in the plane of a and b, and a Born tensor is that of the atom at its site's listed position, with a row for each direction of the field. An element's sites are numbered in the structure's order.", "The listed frequencies are harmonic, at Γ and transverse, with each degenerate set given once, and a negative one is imaginary. Stability away from Γ wasn't calculated.", "The values leave out spin–orbit coupling.", "The remaining notes are on the crystal's structure and ground state.", "r²SCAN can choose the wrong magnetic order, or give one to a crystal that really has none."], "caution": "Some of these results are doubtful; see the notes after them.", "structure": {"cell": {"a": 6.83, "c": 34.289}, "sites": [["Ba", "6c", 0, 0, 0.1204], ["Ba", "6c", 0, 0, 0.2938], ["Cr", "6c", 0, 0, 0.4146], ["Ta", "3a", 0, 0, 0], ["Ta", "3b", 0, 0, 0.5], ["S", "18h", 0.1628, 0.8372, 0.4564], ["S", "18h", 0.1666, 0.8334, 0.6256]], "relaxed_in": "r²SCAN", "starting_structure": "a calculated one from the Alexandria database"}, "values": {"static_permittivity": null, "electronic_permittivity": 10.8, "ionic_permittivity": null, "refractive_index": 3.29, "principal_refractive_indices": [3.197, 3.197, 3.466], "birefringence": 0.269, "reflectance_below_the_gap": 0.285, "electronic_polarisability_Å3_per_formula_unit": 42.2, "static_permittivity_tensor": null, "electronic_permittivity_tensor": [[10.2, 0, 0], [0, 10.2, 0], [0, 0, 12.0]], "born_charges_e": [{"site": "Ba1", "mean": 2.95, "tensor": [[2.96, 0, 0], [0, 2.96, 0], [0, 0, 2.93]]}, {"site": "Ba2", "mean": 3.08, "tensor": [[3.26, 0, 0], [0, 3.26, 0], [0, 0, 2.73]]}, {"site": "Cr", "mean": 2.68, "tensor": [[2.36, 0, 0], [0, 2.36, 0], [0, 0, 3.3]]}, {"site": "Ta1", "mean": 10.23, "tensor": [[10.43, 0, 0], [0, 10.43, 0], [0, 0, 9.84]]}, {"site": "Ta2", "mean": 7.18, "tensor": [[4.74, 0, 0], [0, 4.74, 0], [0, 0, 12.08]]}, {"site": "S1", "mean": -2.52, "tensor": [[-2.47, 0.57, 0.44], [0.57, -1.81, -0.25], [0.37, -0.21, -3.28]]}, {"site": "S2", "mean": -3.28, "tensor": [[-4.0, 1.32, -1.68], [1.32, -2.48, 0.97], [-1.74, 1.01, -3.37]]}], "infrared_active_frequencies_cm-1": [48, 49, 60, 69, 70, 101, 117, 130, 134, 148, 193, 225, 253, 268, 308, 321, 354, 389], "permittivity_that_each_adds": null, "other_optical_frequencies_cm-1": [-65, -33, 56, 60, 61, 65, 66, 98, 103, 116, 195, 201, 216, 220, 243, 310, 320, 325, 389, 449], "highest_polar_longitudinal_frequency_cm-1": 404}, "ground_state": {"method": "r²SCAN", "program": "dft", "energy_above_hull_meV_per_atom": 29, "magnetic_order": "antiferromagnetic"}, "notes_on_the_results": {"notes": ["Perturbation theory here doesn't take r²SCAN with spin, so the electronic permittivity is PBEsol+U's, on the same structure. HSE06 gave no electronic permittivity. One of its runs stopped before its end. So PBEsol stood in for HSE06, with a U of 2.8 eV on Cr. In our tests PBEsol+U's value was 8 to 34% above HSE06's in seven magnets, and 81% in one with a narrow gap, so it doesn't compare well with another crystal's in HSE06.", "The static permittivity is too unsure to count as a result. A vibration at Γ is imaginary, at 65i cm⁻¹, so in r²SCAN the crystal would distort, unless zero-point motion or heat holds it. The ions' response holds only at a minimum. Moving the atoms along the vibration at 65i cm⁻¹ would lower the space group to R-3. As calculated, the static permittivity would be 33.3 in the plane of a and b and 46.5 along c, with a mean of 37.7.", "The lowest optical vibration's kinetic energy is 100% S, and the highest one's 97% S.", "By site, the lowest vibration's kinetic energy is 86% S2 and 14% S1.", "With so narrow a gap the electronic permittivity can be far off.", "The structure's symmetry forbids piezoelectricity.", "For comparison, the crystal was relaxed again and calculated wholly in PBEsol, with a U of 2.8 eV on Cr. Its volume there is 3.9% smaller, and its space group is C2/m. Its gap on the k-mesh is then 0.83 eV. That gives a mean electronic permittivity of 11.41 and a static one of 37.4, with the lowest vibration at 27 cm⁻¹. That relaxation, and any run in PBEsol with phonons or Berry phases, count in this record's times, but not in its values.", "The remaining notes are on the crystal's structure and ground state.", "Without a U, the gap in r²SCAN of a compound with moments on an open d shell can be several times too narrow."]}, "run_times": {"this_property": ["r²SCAN finite-difference Γ-point phonons with their ground state (40 atoms, 24 k-points, spin-polarised): 56 min on 16 vCPUs (Intel Xeon).", "r²SCAN single point with Berry-phase polarisation, 37 runs (40 atoms, 144 k-points, spin-polarised): 60 s to 8.6 min each on 16 vCPUs, summing to 2.5 h.", "HSE06 single point (40 atoms, 12 k-points, spin-polarised): 5.6 min on 16 vCPUs (Intel Xeon).", "HSE06 DFPT permittivity and Born charges with their ground state, unfinished (40 atoms, 12 k-points, spin-polarised): 10 h on 32 vCPUs (AMD EPYC).", "PBEsol+U single point, 4 runs (40 atoms, spin-polarised): from 13 s (12 k-points) to 2.0 min (72 k-points) on 16 vCPUs, summing to 3.1 min.", "PBEsol+U single point with band energies, 5 runs (40 atoms, spin-polarised): from 44 s (48 k-points, bands at 5 k-points) to 2.0 min (60 k-points, bands at 11 k-points) on 16 vCPUs, summing to 6.0 min.", "PBEsol+U DFPT permittivity and Born charges with their ground state (40 atoms, 48 k-points, further k-points of its own for the field's response, spin-polarised): 13 min on 16 vCPUs (AMD EPYC).", "PBEsol+U relaxation (40 atoms, 24 k-points, spin-polarised, 9 steps): 51 s on 16 vCPUs (AMD EPYC).", "PBEsol+U DFPT Γ-point phonons, permittivity and Born charges with their ground state (40 atoms, 36 k-points, further k-points of its own for the field's response, spin-polarised): 12 min on 32 vCPUs (Intel Xeon).", "Together these used 389 vCPU-hours."]}}